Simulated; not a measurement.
{"formula": "BiFe(SeO3)3", "space_group": "P2_12_12_1", "property": "magnetic ground state among collinear orders", "method": {"name": "r²SCAN+U (U = 2.5 eV on Fe)", "program": "dft", "known_error": "On oxides and halides with a U in our tests, it told rightly whether a magnet has a net moment or is an antiferromagnet in 158 of 184, missed measured ordered moments by 0.3 μB on average, and gave an order to 10 of 11 that really have none. Its competing phases and elements may have used one too. Put on one zero, their energies agreed within 0.13 meV per atom in nine of ten, but about one magnetic run in fifty ended in another state."}, "notes": ["The moments are spins alone, and a site's is that within a sphere whose radius is about 0.4 of its atom's shortest bond.", "A label such as O1 counts that element's sites, in the structure's order.", "The values with spin–orbit coupling rest on a further run, with no atom moved and the spins started along c. All the others leave it out.", "In our tests on oxides, the gap in r²SCAN with a U missed measured ones by 0.5 eV on average, and was about as often too wide as too narrow."], "caution": "Some of these results are doubtful; see the notes after them.", "values": {"magnetic_order": "antiferromagnetic", "kind_of_order_is_decided_in_this_method": true, "net_moment_μB_per_formula_unit": 0.0, "site_moments_μB": {"Fe": [4.01, -4.01], "O1": [0.07, -0.07], "O3": [0.09, -0.09], "O5": [0.07, -0.07], "O6": [0.08, -0.08], "O7": [0.06, -0.06], "O8": [0.06, -0.06]}, "with_spin_orbit": {"sizes_of_spin_moments_μB": {"Fe": 4.01}}, "without_it_on_the_same_k_points": {"sizes_of_spin_moments_μB": {"Fe": 4.01}}, "list_of_orders": [{"order": "the ground state's order (spins opposed in all of the Fe–Fe pairs at 5.81 Å, all at 6.13 Å and none at 7.49 Å)", "energy_meV_per_magnetic_atom": -18.0}, {"order": "spins opposed in none of the Fe–Fe pairs at 5.81 Å, all at 6.13 Å and all at 7.49 Å", "energy_meV_per_magnetic_atom": -12.6}, {"order": "spins opposed in all of the Fe–Fe pairs at 5.81 Å, half at 6.13 Å and half at 7.49 Å", "energy_meV_per_magnetic_atom": -11.8}, {"order": "spins opposed in half of the Fe–Fe pairs at 5.81 Å, all at 6.13 Å and half at 7.49 Å", "energy_meV_per_magnetic_atom": -10.1}, {"order": "parallel spins", "energy_meV_per_magnetic_atom": 0}]}, "structure": {"cell": {"a": 7.634, "b": 8.765, "c": 12.76}, "sites": [["Bi", "4a", 0.2158, 0.2091, 0.4701], ["Fe", "4a", 0.2473, 0.7758, 0.6705], ["Se", "4a", 0.0649, 0.4488, 0.6754], ["Se", "4a", 0.0748, 0.9014, 0.2226], ["Se", "4a", 0.0912, 0.4091, 0.9567], ["O", "4a", 0.0355, 0.6393, 0.6703], ["O", "4a", 0.0462, 0.3974, 0.5445], ["O", "4a", 0.0572, 0.0754, 0.1657], ["O", "4a", 0.0839, 0.6066, 0.9559], ["O", "4a", 0.1228, 0.3787, 0.0859], ["O", "4a", 0.1304, 0.8898, 0.5526], ["O", "4a", 0.1369, 0.338, 0.2973], ["O", "4a", 0.144, 0.8976, 0.7904], ["O", "4a", 0.1786, 0.7918, 0.1314]], "relaxed_in": "r²SCAN+U (U = 2.5 eV on Fe)", "starting_structure": "a calculated one from the Materials Project"}, "ground_state": {"method": "r²SCAN+U", "program": "dft", "energy_above_hull_meV_per_atom": 0}, "notes_on_the_results": {"notes": ["By their coarse meshes of k-points, the list's energies can be several meV off.", "Spins are opposed in all of the Fe–Fe pairs at 5.81 Å and in all at 6.13 Å. The spins form alternating (100) layers, 3.8 Å apart.", "This is the lowest state found from 12 collinear starts. The list's distances and energies, per Fe, are from rougher runs with fewer k-points, on the structure relaxed from parallel spins. With the full k-points, and relaxed only where that promised a gain, this state lies 18.0 meV per Fe below parallel spins. Relaxing this order promised next to no gain, so its structure is the one to which the parallel start relaxed. The list leaves out further states, from −9.1 up."]}}